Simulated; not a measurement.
{"formula": "Nb2VSe4", "space_group": "C2/m", "property": "orbital make-up of the electronic states", "method": {"name": "r²SCAN, with Löwdin's projections of the states", "program": "our DFT code", "known_error": "In our tests on 61 crystals, our DFT code and VASP agreed within 0.05 eV on a centre and 1 point on a share nine times in ten, but another choice of orbitals often changes a share by 10 to 60% of itself, and typically moves a centre by 0.1 eV, or by 0.3 for an early metal's d and 0.7 for a metal's p."}, "notes": ["Our DFT code projects the states on free atoms' orbitals, made orthogonal by Löwdin's method, and our own script averages over energy, so counts and shares are approximate.", "A shell's centre is the mean energy of the middle 80% of its filled states, over all its element's atoms, and its marks are the means around their 10% and 90% points. Its count includes its share of the bonds, so a formally empty shell has one too.", "Energies are from the Fermi level, and states are counted down to −17 eV. A shell may have gaps between its marks, so its centre is a mean and needn't be a level. Weight in a distant band can pull a mark far out, and the centre too.", "Densities of states are of both spins, and are converged to about 5%, except beside narrow peaks and in dips. Those at the Fermi level are averaged over about 0.1 eV, so beside a steep edge they take in its tail.", "The rest of the states lies in shells that aren't named, such as most elements' outer s, or in no orbital, as between the atoms. Most metals' empty p shells aren't projected on, so their neighbours' counts and shares take in part of that weight.", "These states are calculated without spin–orbit coupling, which would split Se 4p.", "The remaining notes are on the crystal's structure and ground state.", "Without a U, r²SCAN can turn an insulating sulfide or selenide with moments into a metal, as r²SCAN did GaV₄S₈ in our tests, though most such metals had no gap in HSE06 either.", "r²SCAN can give a metal moments that are too large, or that the real one lacks, and can choose the wrong order."], "caution": "The crystal's structure or ground state is in some doubt; see the notes after the results.", "structure": {"cell": {"a": 13.822, "b": 3.533, "c": 6.338, "beta": 115.88}, "sites": [["Nb", "4i", 0.2563, 0, 0.321], ["V", "2a", 0, 0, 0], ["Se", "4i", 0.1024, 0, 0.447], ["Se", "4i", 0.3632, 0, 0.022]], "relaxed_in": "r²SCAN", "starting_structure": "a calculated one from the Materials Project"}, "values": {"filled_shells": {"Nb 4d": {"electrons_per_atom": 4.2, "centre_eV": -2.77, "lower_mark_eV": null, "upper_mark_eV": -0.5}, "V 3d": {"electrons_per_atom": 3.8, "centre_eV": -1.88, "lower_mark_eV": -4.7, "upper_mark_eV": -0.6}, "Se 4p": {"electrons_per_atom": 4.5, "centre_eV": -3.94, "lower_mark_eV": -5.8, "upper_mark_eV": -2.0}}, "states_at_the_fermi_level_per_eV_per_atom": 0.31, "mean_states_per_eV_per_atom_in_ranges_from_the_fermi_level": {"−1.5 to 0 eV": 0.66, "−0.3 to 0 eV": 0.39, "0 to 0.3 eV": 0.43, "0 to 1.5 eV": 0.39}, "shares_at_the_fermi_level_percent": {"Nb 4d": 50, "V 3d": 28, "Se 4p": 18, "the rest": 4}, "states_at_the_fermi_level_per_eV_per_atom_of_its_element": {"Nb 4d": 0.54, "V 3d": 0.6, "Se 4p": 0.097}}, "ground_state": {"method": "r²SCAN", "program": "our DFT code", "energy_above_hull_meV_per_atom": 16, "magnetic_order": "antiferromagnetic"}, "notes_on_the_results": {"notes": ["Part of Nb 4d lies far down, among the s bands, which pull its lower mark down to −7.8 eV, so that isn't given as a value.", "Within 1.5 eV of the Fermi level the density of states, per eV and atom and averaged over about 0.1 eV, is highest (1.22) at −1.05 eV. It stays above half of that from −1.48 to −0.78 eV. Within 1.5 eV of the Fermi level it is lowest (0.12) at +0.45 eV.", "The remaining notes are on the crystal's structure and ground state.", "In its magnetic order, a distortion shifts atoms by up to 0.01 Å, which is averaged out in the structure that is given."]}, "run_times": {"this_property": ["Our DFT code, r²SCAN single point with density of states (14 atoms, 6×6×6 k-mesh, 1,320-point k-mesh for the density of states, spin-polarised): 2.2 min on 16 vCPUs (AMD EPYC)."]}}